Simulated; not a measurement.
{"formula": "NaBiMoO4(SO4)", "space_group": "I-4", "property": "orbital make-up of the electronic states", "method": {"name": "r²SCAN, with Löwdin's projections of the states", "program": "our DFT code", "known_error": "In our tests on 61 crystals, our DFT code and VASP agreed within 0.05 eV on a centre and 1 point on a share nine times in ten, but another choice of orbitals often changes a share by 10 to 60% of itself, and typically moves a centre by 0.1 eV, or by 0.3 for an early metal's d and 0.7 for a metal's p."}, "notes": ["Our DFT code projects the states on free atoms' orbitals, made orthogonal by Löwdin's method, and our own script averages over energy, so counts and shares are approximate.", "A shell's centre is the mean energy of the middle 80% of its filled states, over all its element's atoms, and its marks are the means around their 10% and 90% points. Its count includes its share of the bonds, so a formally empty shell has one too.", "What a shell has below the lowest energy that is counted, as in the 2s bands of N, O and F, is left out, so its count can be short.", "Energies are from the valence-band top, and states are counted down to −12 eV, or −17 for Bi 6s. A shell may have gaps between its marks, so its centre is a mean and needn't be a level. Weight in a distant band can pull a mark far out, and the centre too.", "The shares of the highest filled and the lowest empty state are means over any states that are degenerate with them. Those within 0.3 eV can differ, since a flatter band nearby can outweigh that state.", "The rest of the states lies in shells that aren't named, such as most elements' outer s, or in no orbital, as between the atoms. Most metals' empty p shells aren't projected on, so their neighbours' counts and shares take in part of that weight.", "These states are calculated without spin–orbit coupling, which would split Bi 6p.", "The remaining notes are on the crystal's structure and ground state.", "With spin–orbit coupling a gap in r²SCAN is usually too narrow, so it needn't be nearer the real one than the gap without."], "values": {"filled_shells": {"Bi 6s": {"electrons_per_atom": 1.8, "centre_eV": -7.88, "lower_mark_eV": -10.1, "upper_mark_eV": -0.9}, "Bi 6p": {"electrons_per_atom": 1.1, "centre_eV": -4.32, "lower_mark_eV": -7.2, "upper_mark_eV": -1.7}, "Mo 4d": {"electrons_per_atom": 3.4, "centre_eV": -3.85, "lower_mark_eV": -5.0, "upper_mark_eV": -2.5}, "S 3p": {"electrons_per_atom": 1.2, "centre_eV": -6.28, "lower_mark_eV": -6.7, "upper_mark_eV": -4.0}, "O 2p": {"electrons_per_atom": 4.8, "centre_eV": -2.53, "lower_mark_eV": -6.0, "upper_mark_eV": -0.5}}, "shares_within_0.3_eV_of_the_valence_band_top_percent": {"O 2p": 90, "Bi 6s": 6, "Mo 4d": 1, "the rest": 2}, "shares_within_0.3_eV_of_the_conduction_band_bottom_percent": {"Mo 4d": 50, "O 2p": 28, "Bi 6p": 15, "the rest": 6}, "shares_of_the_highest_filled_state_percent": {"O 2p": 87, "Bi 6s": 9, "Mo 4d": 1, "the rest": 2}, "shares_of_the_lowest_empty_state_percent": {"Mo 4d": 54, "O 2p": 19, "Bi 6p": 18, "the rest": 9}}, "structure": {"cell": {"a": 5.094, "c": 11.65}, "sites": [["Na", "2a", 0, 0, 0], ["Bi", "2c", 0, 0.5, 0.25], ["Mo", "2b", 0, 0, 0.5], ["S", "2d", 0, 0.5, 0.75], ["O", "8g", 0.1313, 0.2978, 0.8222], ["O", "8g", 0.1286, 0.7384, 0.417]], "relaxed_in": "r²SCAN", "starting_structure": "a calculated one from the Open Quantum Materials Database"}, "ground_state": {"method": "r²SCAN", "program": "our DFT code", "energy_above_hull_meV_per_atom": 15, "magnetic_order": "none"}, "notes_on_the_results": {"notes": ["The remaining notes are on the crystal's structure and ground state.", "Without spin–orbit coupling, a wide gap in r²SCAN of an oxide of Bi is typically within about 10% of the measured edge of absorption."]}, "run_times": {"this_property": ["Our DFT code, r²SCAN single point with density of states (12 atoms, 6×6×6 k-mesh, 12×12×12 k-mesh for the density of states): 12 s on 16 vCPUs (AMD EPYC)."]}}